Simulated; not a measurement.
{"step": "CH2OH* → CHOH* + H*", "face": "TiN(100)", "about": "Part of a network of reactions for the thermal atomic layer deposition of TiN on itself. The slab was cut from the crystal at rev-vdW-DF2's lattice (a = 4.230 Å), and is 6.4 Å thick, with its lowest 50% of atoms held and N and Ti outermost. In rev-vdW-DF2 it had the lowest surface energy of 6 endings with the film's own formula, of 6 low-index faces that aren't polar, each in its smallest cell. In rev-vdW-DF2's tests of this slab with Cl, CO and an adatom, a finer k-mesh than the energies' moved an energy of adsorption by up to 0.03 eV (1.4%), a wider cell (where the site was the same) by 0.010 eV (0.5%), and more held layers by 0.12 eV (6.2%), where the percentages are of those energies' mean size. Its low work function can bring the program's warning of density in the vacuum, but 7.5 Å more vacuum moved the energies of NH₃, NH₂ and Br by under 0.001 eV (0.1% of their binding). Vibrations are taken on a rigid slab, so by the reduced mass the stretch of a bond to one of its N, other than H's, can be a quarter or more too low.", "method": "Plane-wave PAW DFT in our DFT code. rev-vdW-DF2 made the structures and vibrations, from starts that learned potentials proposed, and r²SCAN+rVV10, optB88-vdW and RPBE are single points on those structures. optB88-vdW is close kin to rev-vdW-DF2, so their agreement shows little, and RPBE has no dispersion, so it binds large fragments too weakly. A star marks what is adsorbed. Each fragment is alone in its cell on a clean face, where a film that grows is crowded and rough. Energies are electronic, with no zero-point energy unless they say so. The slab is Ti48N48, with its lowest 48 atoms held, in a cell of 1.07 nm² by 22.5 Å, with a dipole correction. Its k-mesh is 2×2 shifted for structures and 3×3 for energies, which are extrapolated from a Gaussian smearing of 0.2 eV. Each energy had a search for lower electronic states. rev-vdW-DF2's also tested for a magnet, and the other methods have spin only where it found one. Wavenumbers are with the slab held still, so by the reduced mass the stretch of a bond to one of its atoms is too low, by up to about half where that atom is much the lighter. Reactants and products are each at their lowest found, and apart, from runs that aren't among those timed here. Atoms count as bonded within 1.22 times the sum of their covalent radii plus 0.1 Å, and hollows of different stacking aren't told apart.", "search": "The learned potential PET-MAD began 18 scans and 40 guesses with the bonds half made, and refined the lowest, which it also tried at 24 other places. Another learned potential climbed from 32 copies of the lowest tops. DFT tried 1 of the lowest paths, and a lower one may exist. Moves between sites and conformers are taken to be faster than the step. One calculator jumped between all these structures, which is the likely cause of any warning on its trajectory's energy.", "known_errors": ["Against 15 barriers of small molecules on Ru, Rh, Ir and NiAl, derived from measurements (three are those of functionals that match molecular beams, one of them RPBE), the mean absolute error was 0.41 eV (46% of the mean size) in rev-vdW-DF2, 0.50 (55%) in r²SCAN+rVV10, 0.35 (39%) in optB88-vdW and 0.16 (18%) in RPBE. On average rev-vdW-DF2 put the 7 from the gas 0.56 eV (77%) too low, the 5 splittings on the surface 0.29 eV (31%) too low and the 3 recombinations 0.28 eV (22%) too high. In rev-vdW-DF2, 29 differences between them of over 0.2 eV (0.87 on average) were 58% off, and 86% had the right sign. So rev-vdW-DF2 missed our pass mark (0.2 eV and 25%, with differences under 50% off and 85% right in sign). RPBE met it. Trends between faces are barely tested. No measured case had a halogen, a precursor or a large ligand, or was on Mo or a silicide.", "A random 162 steps were searched again on PET-MAD alone, about three times as hard and from another seed. In rev-vdW-DF2 its top was over 0.1 eV lower (about 14% of a typical barrier) in 24, and that much higher in 11. Only 10 of the lower ones were converged saddles that lead to the products, and those were at most 0.5 eV lower.", "As a test of the program alone, VASP made r²SCAN+rVV10 single points on the same structures for 1099 steps of smaller fragments without spin. Its barriers differed from our DFT code's by a mean 0.004 eV (0.6% of their mean size), and by at most 0.03."], "outcome": "The top is a saddle that was converged on DFT's forces, with a negative curvature along its mode. DFT relaxations from its two sides gave the structures before and after it. Those could stop at 0.05 eV/Å, so either may be a shelf and no true minimum.", "top_above_the_reactants_eV": {"rev-vdW-DF2": 1.6, "r²SCAN+rVV10": 1.81, "optB88-vdW": 1.73, "RPBE": 1.85, "range": "0.25 eV, 14% of their mean size (0.21 eV without RPBE)"}, "reaction_energy_eV": {"rev-vdW-DF2": 1.13, "r²SCAN+rVV10": 1.15, "optB88-vdW": 1.18, "RPBE": 1.3, "range": "0.17 eV, 14% of their mean size (0.05 eV without RPBE)", "signs": "agree"}, "rates": {"about": "By transition-state theory, at kT/h over the highest in free energy of the top and the two sides, with no tunnelling, diffusion or count of equivalent paths. Where two fragments meet, a constant is per site, and is to be multiplied by both coverages. The adsorbate's atoms vibrate harmonically on a rigid slab, with imaginary modes and those under 50 cm⁻¹ raised to that, which understates the entropy of what is loosely bound.", "°C": [200, 300, 400], "forward": {"rev-vdW-DF2_zero_point_change_to_the_top_eV": -0.11, "rev-vdW-DF2_prefactor_over_the_top_at_300_°C_per_s": "1.9e+12", "log10_rate_constant_per_s": {"rev-vdW-DF2": [-3.5, -0.8, 1.2], "r²SCAN+rVV10": [-5.8, -2.6, -0.4], "optB88-vdW": [-4.9, -1.9, 0.2], "RPBE": [-6.2, -3.0, -0.7], "range": [2.7, 2.2, 1.9], "range_without_RPBE": [2.3, 1.8, 1.6]}}, "backward": {"rev-vdW-DF2_zero_point_change_to_the_top_eV": -0.01, "rev-vdW-DF2_prefactor_over_the_top_at_300_°C_per_s": "7.2e+12", "log10_rate_constant_per_s": {"rev-vdW-DF2": [7.9, 8.8, 9.4], "r²SCAN+rVV10": [5.9, 7.1, 8.0], "optB88-vdW": [7.0, 8.1, 8.8], "RPBE": [7.0, 8.0, 8.8], "range": [2.0, 1.7, 1.4], "range_without_RPBE": [2.0, 1.7, 1.4]}}}, "in_rev-vdW-DF2": {"apart": {"CH2OH*": "C to 1 Ti; O to 1 Ti", "CHOH*": "C to 1 N and 1 Ti; O to 1 Ti", "H*": "H to 1 Ti"}, "along_the_path": {"before": {"eV_against_the_top_on_the_structures_mesh": -0.88, "parting_C1–H3_Å": 1.11, "bonded": "C to 1 N; O to 1 Ti"}, "top": {"eV_against_the_top_on_the_structures_mesh": 0.0, "parting_C1–H3_Å": 1.78, "bonded": "C to 1 N and 1 Ti; H to 1 Ti; O to 1 Ti"}, "after": {"eV_against_the_top_on_the_structures_mesh": -0.18, "parting_C1–H3_Å": 2.36, "bonded": "C to 1 N and 1 Ti; H to 1 Ti; O to 1 Ti"}}, "at_the_top": {"bonds_to_the_slab_Å": {"C1–N(s)": [1.38], "C1–Ti(s)": [2.26], "H3–Ti(s)": [1.82], "O4–Ti(s)": [2.27]}, "own_bonds_Å": {"C1–H2": 1.1, "C1–O4": 1.45, "O4–H5": 0.98}, "bader_charge_e": -0.15, "bader_charges_e": {"C1": 0.67, "H2": 0.02, "H3": -0.32, "O4": -1.08, "H5": 0.56}, "work_function_eV": {"clean": 3.17, "with_it": 3.23}, "d_band_centre_of_the_bonded_atoms_when_clean_eV": 0.79, "largest_move_of_a_slab_atom_Å": 0.17, "wavenumbers_cm-1": "583i 177 212 363 415 546 638 823 875 980 1173 1275 1415 2934 3501", "structure_Å": "C1 0.00 0.00 1.46; H2 0.80 -0.07 2.21; H3 -0.33 1.71 1.81; O4 -1.25 -0.51 2.00; H5 -1.72 0.26 2.38; Ti(s) -0.21 1.71 -0.01; N(s) 0.23 -0.43 0.17; Ti(s) -2.02 -0.89 -0.11"}}, "run_times": ["a search for a fragment's poses with the learned potential PET-MAD (101 atoms): 297 s on 16 vCPUs (Intel Xeon).", "a search for a step's saddles with the learned potential PET-MAD (101 atoms): 2,205 s on 16 vCPUs (Intel Xeon).", "rev-vdW-DF2 search for a saddle and its ends in our DFT code, with the learned potential PET-MAD choosing the steps (101 atoms): 740 s on 16 vCPUs (Intel Xeon).", "rev-vdW-DF2 relaxation of a slab in our DFT code (96 atoms): 72 s on 16 vCPUs (Intel Xeon).", "rev-vdW-DF2 single point on a slab in our DFT code, with a search for lower electronic states, 3 runs (96 to 101 atoms): 50 to 837 s each on 16 vCPUs (AMD EPYC, Intel Xeon).", "r²SCAN+rVV10 single point on a slab in our DFT code, with a search for lower electronic states, 2 runs (96 to 101 atoms): 131 to 152 s each on 16 vCPUs (AMD EPYC).", "optB88-vdW single point on a slab in our DFT code, with a search for lower electronic states, 2 runs (96 to 101 atoms): 55 to 105 s each on 16 vCPUs (AMD EPYC, Intel Xeon).", "RPBE single point on a slab in our DFT code, with a search for lower electronic states, 2 runs (96 to 101 atoms): 47 to 60 s each on 16 vCPUs (AMD EPYC, Intel Xeon).", "searches for saddles and their ends with a learned potential, and not DFT (101 atoms): 18 s on one shared H100.", "rev-vdW-DF2 force constants of an adsorbate by finite differences in our DFT code (101 atoms): 555 s on 16 vCPUs (AMD EPYC)."]}